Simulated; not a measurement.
{"formula": "Hf3In", "space_group": "Pm-3m", "property": "relaxed structure and formation energy", "method": {"name": "r²SCAN", "program": "dft", "known_error": "On alloys and other crystals with few anions or none in our tests, it missed measured formation enthalpies by 0.05 eV per atom and volumes by 1.5% on average. Its competing phases and elements may have used one too. Put on one zero, their energies agreed within 0.13 meV per atom in nine of ten, but about one magnetic run in fifty ended in another state."}, "notes": ["A learned potential took the relaxation's first steps, and DFT finished it. No distortion of lower symmetry was looked for, except any that an order of spins or orbitals brings, so the crystal may be unstable against one.", "The values with spin–orbit coupling rest on a further run, with no atom moved. All the others leave it out.", "The hull is built from a list of measured and predicted phases of these elements, in the same method. Most of those were relaxed by a learned potential and then loosely by DFT, which in a few left the potential's cell as it was.", "In our tests the cohesive energies of 22 transition metals missed by 0.4 eV per atom on average, and a compound carries its elements' errors in proportion.", "The states at the Fermi level are averaged over about 0.1 eV.", "The formation energy is relative to hcp Hf and tetragonal In."], "values": {"formation_energy_eV_per_atom": -0.184, "energy_above_hull_meV_per_atom": 0, "cohesive_energy_eV_per_atom": 5.56, "band_gap_eV": 0.0, "states_at_fermi_level_per_eV_per_atom": 0.74, "unenhanced_sommerfeld_coefficient_mJ_per_K2_per_mol_of_atoms": 1.74, "density_g_per_cm3": 12.56, "volume_Å3_per_atom": 21.49, "magnetic_order": "none", "formation_energy_with_spin_orbit_eV_per_atom": -0.182, "band_gap_with_spin_orbit_eV": 0.0, "states_at_fermi_level_with_spin_orbit_per_eV_per_atom": 0.75, "dimensions_of_bonding": 3, "is_polar": false, "nearest_neighbours_Å": {"Hf–Hf": 3.12, "Hf–In": 3.12}, "neighbours": {"Hf": "8 Hf at 3.12 Å and 4 In at 3.12 Å [cuboctahedron]", "In": "12 Hf at 3.12 Å [cuboctahedron]"}, "lowest_mixture_of_other_formulas": [{"formula": "Hf2In", "space_group": "I4/mmm", "share_of_atoms": 0.75, "formation_energy_eV_per_atom": -0.22, "structure_is_by_analogy": true}, {"formula": "Hf", "share_of_atoms": 0.25}], "energy_above_that_mixture_meV_per_atom": -19}, "structure": {"cell": {"a": 4.413}, "sites": [["Hf", "3c", 0, 0.5, 0.5], ["In", "1a", 0, 0, 0]], "relaxed_in": "r²SCAN", "before_relaxation": {"source": "a calculated one from the Alexandria database", "space_group": "Pm-3m", "cell": {"a": 4.428}, "sites": [["Hf", "3c", 0, 0.5, 0.5], ["In", "1a", 0, 0, 0]]}}, "notes_on_the_results": {"notes": ["Another structure of this formula, one built by analogy with a form of Hf₃Tl, in space group I4/mmm, lies 1 meV per atom below the crystal, which counts as a tie, and has nearly the same volume.", "The relaxed crystal is itself among the listed phases, one built by analogy with a form of Zr₃In.", "No lower state came from starting with parallel or opposed spins."]}, "run_times": {"relaxation_and_ground_state": ["The learned potential PET-MAD, first guess at the structure, which DFT may not use (4 atoms): 16 s on 4 vCPUs (AMD EPYC).", "r²SCAN single point, 14 runs: from 5 s (4 atoms, 500 k-points, light settings) to 24 s (8 atoms, 216 k-points, spin-polarised, light settings) on 4 vCPUs (AMD EPYC), summing to 3.1 min.", "r²SCAN relaxation, 2 runs (4 atoms, 4 steps): 12 s (500 k-points) and 18 s (2,916 k-points) on 4 vCPUs (AMD EPYC).", "r²SCAN single point with band energies (4 atoms, 500 k-points, bands at 118 k-points): 10 s on 4 vCPUs (AMD EPYC).", "r²SCAN single point with density of states (4 atoms, 1,458 k-points): 10 s on 4 vCPUs (AMD EPYC).", "r²SCAN+SOC single point with density of states (4 atoms, 1,458 k-points): 9 s on 16 vCPUs (AMD EPYC).", "Together these used 19 vCPU-minutes."]}}